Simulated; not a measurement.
{"formula": "SrAgTe2S4", "space_group": "I-42m", "property": "relaxed structure and formation energy", "method": {"name": "r²SCAN", "program": "dft", "known_error": "On compounds other than oxides and halides in our tests, it missed measured formation enthalpies by 0.06 eV per atom and volumes by 1.6% on average. Its competing phases and elements may have used any of our builds. Put on one zero, their energies agreed within 0.13 meV per atom in nine of ten, but about one magnetic run in fifty ended in another state."}, "notes": ["A learned potential took the relaxation's first steps, and DFT finished it. No distortion of lower symmetry was looked for, except any that an order of spins or orbitals brings, so the crystal may be unstable against one.", "The values with spin–orbit coupling rest on a further run, with no atom moved. All the others leave it out.", "The hull is built from a list of measured and predicted phases of these elements, in the same method. Most of those were relaxed by a learned potential and then loosely by DFT, which in a few left the potential's cell as it was.", "In our tests the cohesive energies of 22 transition metals missed by 0.4 eV per atom on average, and a compound carries its elements' errors in proportion.", "The states at the Fermi level are averaged over about 0.1 eV.", "Our list of phases has no other structure of this formula, so none was compared."], "values": {"formation_energy_eV_per_atom": -0.552, "energy_above_hull_meV_per_atom": 107, "cohesive_energy_eV_per_atom": 3.18, "band_gap_eV": 0.0, "states_at_fermi_level_per_eV_per_atom": 0.23, "unenhanced_sommerfeld_coefficient_mJ_per_K2_per_mol_of_atoms": 0.54, "density_g_per_cm3": 4.94, "volume_Å3_per_atom": 24.32, "magnetic_order": "none", "formation_energy_with_spin_orbit_eV_per_atom": -0.55, "band_gap_with_spin_orbit_eV": 0.0, "states_at_fermi_level_with_spin_orbit_per_eV_per_atom": 0.23, "dimensions_of_bonding": 3, "is_polar": false, "nearest_neighbours_Å": {"Ag–S": 2.57, "Te–S": 2.63, "Sr–S": 3.13}, "neighbours": {"Ag": "4 S at 2.57 Å [AgS₄ tetrahedron]", "Sr": "8 S (4 at 3.13 and 4 at 3.30 Å) [distorted SrS₈ triangular dodecahedron]", "Te": "4 S at 2.63 Å", "S": "1 Ag at 2.57 Å, 2 Te at 2.63 Å and 2 Sr at 3.13 and 3.30 Å"}, "shortest_distances_of_other_pairs_Å": {"Ag–Sr": 3.71}, "lowest_mixture_of_other_formulas": [{"formula": "SrTeS3", "space_group": "P2_12_12_1", "share_of_atoms": 0.469, "formation_energy_eV_per_atom": -1.006, "structure_is_by_analogy": true}, {"formula": "Ag2TeS3", "space_group": "Cc", "share_of_atoms": 0.375, "formation_energy_eV_per_atom": -0.09, "structure_is_from": "the Materials Project"}, {"formula": "Te", "share_of_atoms": 0.094}, {"formula": "SrS", "space_group": "Fm-3m", "share_of_atoms": 0.062, "formation_energy_eV_per_atom": -2.464, "structure_is_from": "the Materials Project"}], "energy_above_that_mixture_meV_per_atom": 107}, "structure": {"cell": {"a": 7.238, "c": 7.428}, "sites": [["Ag", "2a", 0, 0, 0], ["Sr", "2b", 0, 0, 0.5], ["Te", "4d", 0, 0.5, 0.25], ["S", "8i", 0.2088, 0.2088, 0.1914]], "relaxed_in": "r²SCAN", "before_relaxation": {"source": "a calculated one from the Alexandria database", "space_group": "I-42m", "cell": {"a": 7.288, "c": 7.407}, "sites": [["Ag", "2a", 0, 0, 0], ["Sr", "2b", 0, 0, 0.5], ["Te", "4d", 0, 0.5, 0.25], ["S", "8i", 0.2094, 0.2094, 0.1907]]}}, "notes_on_the_results": {"notes": ["Through its 4 S, Ag shares edges with 2 Sr, and corners with 4 Sr and 8 Te. Through its 8 S, Sr shares edges with 2 Ag and 8 Te, and corners with 4 Ag and 8 Sr. Through its 4 S, Te shares edges with 4 Sr, and corners with 4 Ag and 4 Te (Te–S–Te 153°).", "The formation energy is relative to fcc Ag, fcc Sr (ferromagnetic in r²SCAN, unlike the real metal; the moments lower that metal by about 8 meV per Sr atom), trigonal Te and orthorhombic S₈.", "No lower state came from starting with parallel spins."]}, "run_times": {"relaxation_and_ground_state": ["The learned potential PET-MAD, first guess at the structure, which DFT may not use (8 atoms): 15 s on 4 vCPUs (Intel Xeon).", "r²SCAN single point, 5 runs (8 atoms): from 8 s (192 k-points, light settings) to 19 s (8×8×8 k-mesh) on 4 vCPUs, summing to 74 s.", "r²SCAN relaxation (8 atoms, 192 k-points, 7 steps): 22 s on 4 vCPUs (AMD EPYC).", "r²SCAN single point with band energies (8 atoms, 256 k-points, bands at 145 k-points): 22 s on 16 vCPUs (Intel Xeon).", "r²SCAN single point with density of states (8 atoms, 5×5×5 k-mesh, 10×10×10 k-mesh for the density of states): 17 s on 4 vCPUs (AMD EPYC).", "r²SCAN+SOC single point with density of states (8 atoms, 5×5×5 k-mesh, 10×10×10 k-mesh for the density of states): 23 s on 16 vCPUs (AMD EPYC).", "Together these used 21 vCPU-minutes."]}}